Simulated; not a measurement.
{"formula": "LaPd6Sb3", "space_group": "P1", "property": "plasma frequency and Fermi velocity", "method": {"name": "r²SCAN", "program": "The DFT code and BoltzTraP2 26.3.1", "known_error": "In our tests on 28 metals, its plasma frequencies missed the measured ones by 13% in the median and were mostly too high, most of all in the magnets Fe and FeSn, at 1.7 and 2.6 times the measured."}, "notes": ["BoltzTraP2 interpolated the bands from 1497 irreducible k-points. The sums over the Fermi surface are at 300 K, without spin–orbit coupling. The plasma frequency is Drude's, unscreened. All electrons are taken to have one mean free path λ, which isn't calculated. Correlations that make electrons heavier are left out."], "structure": {"cell": {"a": 5.619, "b": 5.756, "c": 7.367, "alpha": 68.57, "beta": 80.83, "gamma": 63.03}, "sites": [["La", "1a", 0, 0, 0], ["Pd", "1a", 0.0387, 0.9214, 0.6003], ["Pd", "1a", 0.1122, 0.3983, 0.6017], ["Pd", "1a", 0.4464, 0.4404, 0.2147], ["Pd", "1a", 0.5139, 0.9096, 0.1915], ["Pd", "1a", 0.5887, 0.4852, 0.5627], ["Pd", "1a", 0.7614, 0.6346, 0.895], ["Sb", "1a", 0.3411, 0.4003, 0.8927], ["Sb", "1a", 0.5423, 0.9762, 0.543], ["Sb", "1a", 0.9469, 0.3854, 0.2783]], "relaxed_in": "r²SCAN", "starting_structure": "a calculated one from the Alexandria database"}, "values": {"plasma_frequency_eV": 2.81, "rms_fermi_velocity_1e5_m_per_s": 3.59, "resistivity_times_mean_free_path_1e-16_ohm_m2": 23.9, "lowest_plasma_frequency_eV": 2.4, "highest_plasma_frequency_eV": 3.22, "resistivity_times_mean_free_path_along_best_axis_1e-16_ohm_m2": 18.7, "resistivity_times_mean_free_path_along_worst_axis_1e-16_ohm_m2": 30.4}, "ground_state": {"method": "r²SCAN", "program": "dft", "energy_above_hull_meV_per_atom": 121, "magnetic_order": "none"}, "notes_on_the_results": {"notes": ["The plasma frequency is 3.22 eV at 7° from [1−11], 2.76 at 22° from b and 2.40 at 16° from [11−1], with a root mean square of 2.81. On their own k-mesh, these sums have 0.46 states per eV and atom at the Fermi level.", "The resistivity times λ is 18.7 × 10⁻¹⁶ Ω m² at 9° from [1−11], 25.4 at 23° from b and 30.4 at 14° from [11−1], with a harmonic mean of 23.9."]}, "run_times": {"this_property": ["r²SCAN single point with band energies, 6 runs (10 atoms, 245 k-points): from 21 s (bands at 218 k-points) to 60 s (bands at 580 k-points) on 16 vCPUs, summing to 3.5 min.", "BoltzTraP2, band interpolation and Boltzmann transport, 3 runs (10 atoms, 5 bands): from 3 s (218 irreducible k-points) to 11 s (1,497 irreducible k-points) on 4 vCPUs (AMD EPYC), summing to 18 s.", "Together these used 58 vCPU-minutes."]}}